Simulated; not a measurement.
{"formula": "NaZnMoF6", "space_group": "P-31c", "property": "refractive index and optical absorption", "method": {"name": "r²SCAN+U by independent particles, moved to HSE06's gap, without excitons, local fields, phonons or spin–orbit coupling", "program": "dft", "known_error": "We have no test on magnets, and in our tests on 54 other crystals with direct gaps over 1.2 eV, it missed the refractive index measured below the gap by 3% on average."}, "notes": ["In a magnet one shift for all transitions is crude, and those within an ion's own shell, which colour many such crystals, are missing.", "The onsets share the error of HSE06's gap. In our one test on a magnet of a 4d or 5d metal HSE06's gap was about 2 eV wider than the measured one, and in 44 magnetic insulators of 3d metals it missed by 0.7 eV on average.", "The remaining notes are on the crystal's structure and ground state.", "The gap in r²SCAN+U may be too narrow, but a U on Mo or W can also open a gap in a crystal that is really a metal.", "r²SCAN+U can choose the wrong magnetic order, or give one to a crystal that really has none."], "caution": "Some of these results are doubtful; see the notes after them.", "values": {"refractive_index_at_long_wavelengths": 1.53, "electronic_permittivity": 2.33, "refractive_index_at_589_nm": 1.54, "refractive_index_at_589_nm_by_polarisation": {"across c": 1.55, "along c": 1.51}, "birefringence_at_long_wavelengths": 0.041, "birefringence_at_589_nm": 0.044, "abbe_number": 60, "onset_of_direct_absorption_at_1_per_μm_eV": 5.22, "onset_above_band_gap_eV": 0.99, "onset_of_direct_absorption_at_10_per_μm_eV": 7.44, "direct_absorption_at_589_nm_per_μm": 0, "efficiency_of_an_ideal_solar_cell_0.5_μm_thick_by_direct_absorption_percent": 0.0}, "structure": {"cell": {"a": 5.445, "c": 9.375}, "sites": [["Na", "2b", 0, 0, 0], ["Zn", "2c", "1/3", "2/3", 0.25], ["Mo", "2d", "2/3", "1/3", 0.25], ["F", "12i", 0.0045, 0.355, 0.1376]], "relaxed_in": "r²SCAN+U (U = 2.7 eV on Mo)", "starting_structure": "a calculated one from the Alexandria database"}, "ground_state": {"method": "r²SCAN+U", "program": "dft", "energy_above_hull_meV_per_atom": 15, "magnetic_order": "antiferromagnetic", "kind_of_order_is_decided_in_this_method": false}, "notes_on_the_results": {"notes": ["Every transition is moved up by 0.06 eV, which makes the least direct gap 4.23 eV, as in HSE06. That is also its band gap.", "The transition across r²SCAN+U's least direct gap is forbidden or nearly so: its Kane energy 2|p|²/m is under 0.01 eV. The first transition at that point whose mean Kane energy is 1 eV or more lies 3.00 eV higher.", "Direct absorption that is under 1 per μm, but can still matter in a thick piece, begins at the least direct gap of 4.23 eV.", "Some polarisation reaches 1 per μm at 5.14 eV, but from 5.57 to 6.32 eV none does, and only at 7.23 eV do they all. By axis, it is first reached at 5.19 eV across c and 7.23 eV along c. In between, the strongest absorption falls back to 0.35 per μm, at 5.68 eV.", "Up to 11 eV, the mean ε₂, smoothed by 0.1 eV, has peaks of 0.55 at 7.7 eV, 3.9 at 9.2 eV and 3.2 at 10.4 eV.", "The order of its spins splits polarisations that the given structure makes alike, so the spread of the onsets is unsure, and the birefringence may owe something to that order.", "A weaker band lies below the main absorption, and the onset at 1 per μm may be either's.", "The remaining notes are on the crystal's structure and ground state.", "The magnetic order is undecided, since the lowest states are too close to rank with confidence."]}, "run_times": {"this_property": ["HSE06 single point with band energies (36 atoms, 12 k-points, bands at 6 k-points, spin-polarised): 43 s on 16 vCPUs (AMD EPYC).", "PBEsol+U single point (36 atoms, 6 k-points, spin-polarised): 20 s on 4 vCPUs (Intel Xeon).", "HSE06 single point (36 atoms, 12 k-points, spin-polarised): 17 s on 16 vCPUs (AMD EPYC).", "r²SCAN+U single point with independent-particle optics (36 atoms, 96 k-points, 279 bands, k·p interpolation between the k-points, spin-polarised): 4.2 min on 16 vCPUs (Intel Xeon).", "r²SCAN+U single point with independent-particle optics (36 atoms, 96 k-points, 1 k-point for the optics, 81 empty bands, spin-polarised): 37 s on 16 vCPUs (AMD EPYC).", "Together these used 95 vCPU-minutes."]}}